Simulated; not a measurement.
{"formula": "Mg5HfRh6", "space_group": "Cmmm", "property": "Bader charges", "method": {"name": "r²SCAN, with Bader's analysis of the density", "program": "our DFT code", "known_error": "In our tests on over 100 crystals, our DFT code's and VASP's mean charges of an element differed by 0.01 e in the median, and by about 0.3 e at most, in perchlorates, where our DFT code's match a calculation with all the electrons."}, "notes": ["Sites are numbered by element in the order of the structure's list, and are given only where an element's atoms differ by 0.05 e or more.", "A Bader charge is not an oxidation state: in a salt it's usually smaller, and in an alloy it also counts how the atoms share the space.", "Our own script averages the atoms' charges, and gives any maximum of the density on a bond between two like atoms of a non-metal or metalloid to those atoms.", "Electrons between the atoms, as in an electride, count as an atom's unless the density has a maximum there.", "The values leave out spin–orbit coupling."], "structure": {"cell": {"a": 4.41, "b": 13.173, "c": 6.245}, "sites": [["Mg", "2a", 0, 0, 0], ["Mg", "4i", 0, 0.3333, 0], ["Mg", "4j", 0, 0.33, 0.5], ["Hf", "2d", 0, 0, 0.5], ["Rh", "4l", 0, 0.5, 0.2504], ["Rh", "8n", 0, 0.1654, 0.25]], "relaxed_in": "r²SCAN", "starting_structure": "a calculated one from the Alexandria database"}, "values": {"mean_charges_e": {"Mg": 1.59, "Hf": 1.63, "Rh": -1.59}, "charges_of_unlike_sites_e": {"Rh1": -1.53, "Rh2": -1.62}, "mean_basin_volumes_Å3": {"Mg": 5.2, "Hf": 12.6, "Rh": 23.8}}, "ground_state": {"method": "r²SCAN", "program": "our DFT code", "energy_above_hull_meV_per_atom": 0, "magnetic_order": "none"}, "run_times": {"this_property": ["Our DFT code, r²SCAN single point with Bader charges (12 atoms, 480 k-points): 49 s on 4 vCPUs (AMD EPYC)."]}}